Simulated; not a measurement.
{"formula": "ScNiBi", "space_group": "F-43m", "property": "spin–orbit splittings at the band edges", "method": {"name": "r²SCAN with spin–orbit coupling", "program": "dft", "known_error": "In our tests on 11 semiconductors with no atom heavier than tellurium, r²SCAN's split-off energies were typically 5% under the measured ones (in Carrier and Wei, arXiv:cond-mat/0403409), while its gaps are usually too narrow, and its spin splittings have had only one test against measurement (Sakano et al., arXiv:1205.3005)."}, "notes": ["The bands, and so the gap, were made self-consistent with spin–orbit coupling, with no atom moved.", "Coordinates of k are in the reciprocal axes of the conventional cell.", "The remaining notes are on the crystal's structure and ground state.", "Without spin–orbit coupling, the gap in r²SCAN of a compound of Pb, Bi or Po can be far wider than the real one, as it is in PbTe and Bi₂Te₃."], "caution": "Some of these results are doubtful; see the notes after them.", "structure": {"cell": {"a": 6.21}, "sites": [["Sc", "4a", 0, 0, 0], ["Ni", "4c", 0.25, 0.25, 0.25], ["Bi", "4b", 0.5, 0.5, 0.5]], "relaxed_in": "r²SCAN", "starting_structure": "a calculated one from the Materials Project"}, "values": {"r²SCAN_gap_without_the_coupling_eV": 0.26, "r²SCAN_gap_with_the_coupling_eV": 0.21, "valence_top_at": "Γ", "conduction_bottom_at": "near k = (1, 0.02, 0.02)", "valence_split_off_energy_eV": 0.35, "valence_spin_splitting_meV": 0, "conduction_spin_splitting_meV": 23, "conduction_spin_splitting_coefficient_α_eV_Å": 0.39}, "ground_state": {"method": "r²SCAN", "program": "dft", "energy_above_hull_meV_per_atom": 0, "magnetic_order": "none"}, "notes_on_the_results": {"notes": ["In so narrow a gap the coupling may have inverted the bands, which this calculation doesn't check.", "Without the coupling, the valence edge at Γ is a threefold level. With it, the edge there is fourfold, counting spins, and a twofold level lies 347 meV lower, which is the split-off energy.", "Without the coupling, the conduction edge isn't a threefold level that lies clear of the other bands, so it gets no split-off energy.", "Spins at the valence edge: the band's two branches lie within 1 meV of each other. At Γ the level is fourfold, or nearly, so no one Rashba coefficient describes it.", "Spins at the conduction edge: the band's two branches lie 23 meV apart. The edge lies 0.030 Å⁻¹ from X, where time reversal makes them meet, and 5.5 meV lower than the band there. Near X they part by 2αk, with a linear coefficient α of 0.39 eV Å across [1 0 0] and next to nothing along it. The spins turn the opposite way to k as k goes round the point, in Dresselhaus's pattern. Their component along any one axis makes up at most 50% of their squared length, with each direction of k weighted by its splitting squared. The points that are equivalent to it, or nearly, have other axes, and over them all the share is 33%."]}, "run_times": {"this_property": ["r²SCAN+SOC single point with band energies (3 atoms, 6×6×6 k-mesh, with a search for the band edges): 33 s on 4 vCPUs (Intel Xeon)."]}}